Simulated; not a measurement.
{"formula": "Sr2ZrO4", "space_group": "Pbam", "property": "point defect", "of": {"defect": "Fe on Zr's site"}, "method": {"name": "HSE06 supercell at one k-point, with the atoms held where r²SCAN left them after a search in PBEsol, and corrected for its size", "program": "VASP 6.6.1, with our DFT code for the band gap and the permittivities, and pydefect 0.10.1 for the correction", "known_error": "Twelve levels of V to Ni in five semiconductors, none an oxide or halide, lay 0.2 eV too near the valence band on average and up to 0.75."}, "notes": ["Charges from +2 to −4 were calculated, in a supercell of 84 atoms whose images lie 11.8 Å apart. There, at one mean-value k-point, away from Γ, VASP relaxed 43 defect structures with PBEsol, and then, with r²SCAN, the best at each charge that the defect held. A relaxation stops, often at its first step in the second functional, once it is predicted to gain under 4 meV more in the first or 8 meV in the second, and that gain is counted. One that runs out of steps may have up to 50 meV left. The size correction (after Kumagai and Oba) uses a static permittivity of 12 to 50 by axis.", "Only the nearest neighbours are listed, so longer bonds may be left out.", "The remaining notes are on the crystal's structure and ground state.", "The gap in r²SCAN is typically 20 to 30% too narrow, by our tests."], "caution": "Some of these results are doubtful; see the notes after them.", "values": {"host_band_gap_eV": 5.11, "stable_charges": [1, 0, -1, -2], "further_charges_may_be_stable": true, "transition_levels": [{"charges": "+1/0", "above_valence_band_eV": 0.5, "below_conduction_band_eV": 4.61}, {"charges": "0/-1", "above_valence_band_eV": 1.42, "below_conduction_band_eV": 3.69}, {"charges": "-1/-2", "above_valence_band_eV": 3.27, "below_conduction_band_eV": 1.84}]}, "structure": {"cell": {"a": 6.052, "b": 10.252, "c": 3.381}, "sites": [["Sr", "4g", 0.0669, 0.3204, 0], ["Zr", "2b", 0, 0, 0.5], ["O", "4g", 0.2146, 0.0458, 0], ["O", "4h", 0.1322, 0.8139, 0.5]], "relaxed_in": "r²SCAN", "starting_structure": "a calculated one from the Open Quantum Materials Database"}, "ground_state": {"method": "r²SCAN", "program": "our DFT code", "energy_above_hull_meV_per_atom": 30, "magnetic_order": "none"}, "notes_on_the_results": {"notes": ["VASP then ran HSE06 on seven of the defect's structures and on the perfect cell, with the atoms held. Those are the states that were stable in r²SCAN or might become so, with any other spin that lay lowest in PBEsol but that neither of the two could hold, and the hybrid hasn't tested any other charge. The valence-band top is the perfect cell's highest level, moved by r²SCAN's step from its k-point to the true top, and the gap of 5.1 eV is HSE06's by our DFT code.", "As the Fermi level rises through the gap, the defect's charge goes from +1 to 0, then −1, then −2. (+1/0) lies 0.50 eV above the valence-band top and 4.61 eV below the conduction-band bottom. (0/−1) lies 1.42 eV above the valence-band top and 3.69 eV below the conduction-band bottom. (−1/−2) lies 3.27 eV above the valence-band top and 1.84 eV below the conduction-band bottom.", "Counting from the valence-band top, the study from r²SCAN's energies, in the same gap, has (+1/0) at 1.19 eV; (0/−1) at 2.03 eV; (−1/−2) at 3.56 eV.", "At a charge of −2, with four unpaired electrons and 94% of the atoms' spin on one Fe, it has 2 O at 1.93 Å, where Zr had 6 O at 2.07 to 2.18 Å (of which 4 O are now 2.50 to 2.56 Å away). At a charge of −1, with five unpaired electrons and 86% of the atoms' spin on one Fe, it has 4 O at 1.91 to 2.00 Å, where Zr had 6 O at 2.07 to 2.18 Å (of which 2 O are now 2.86 to 2.97 Å away), and lies 0.4 Å off the site. At a charge of 0, with four unpaired electrons and 89% of the atoms' spin on one Fe, it has 4 O at 1.81 to 1.84 Å, where Zr had 6 O at 2.07 to 2.18 Å (of which 2 O are now 3.01 Å away), and lies 0.5 Å off the site. At a charge of +1, with three unpaired electrons and 88% of the atoms' spin on one Fe, it has 6 O at 1.84 to 2.14 Å, where Zr had 6 O at 2.07 to 2.18 Å.", "In HSE06 some of the charge is in a band at a charge of −3 and −4, so those are left out.", "At a charge of −1 at least one starting structure didn't settle, or rearranged the whole cell, and is left out. Where Fe has a partly filled d or f shell, its levels are less sure, since its structures and spins come from semilocal functionals, and a hybrid too can misplace such a shell. At a charge of +2 a state with two unpaired electrons lay lowest in PBEsol, but had some of its charge in a band. So the one that was kept, with no unpaired electrons, may be an excited state, and that charge more stable than it seems.", "These further numbers aren't settled. A state at a charge of +2 isn't counted, since a carrier is held only weakly or loosely, and a distortion that wasn't calculated might trap it. If it is counted, then by HSE06's own states, at +2, +1, 0, −1, −2, −3 and −4, the uncounted state at a charge of +2 misses being stable by 0.16 eV. The energy of so spread a hole depends on the cell. At its one k-point, the perfect crystal's highest filled level lies 0.02 eV below the valence-band top, and the hole gains up to 0.10 eV by exchange with itself.", "HSE06 often makes so wide a gap too narrow, by a few tenths of an eV or, in the widest, by over 2 eV, so levels may lie further from one edge or both than is given, and one just inside the true gap may be missed.", "The remaining notes are on the crystal's structure and ground state.", "Another structure of this formula, one built by analogy in space group P4_2/ncm, lies 15 meV per atom below the crystal."]}, "run_times": {"this_property": ["Our DFT code, r²SCAN single point (14 atoms, 48 k-points): 11 s on 4 vCPUs (AMD EPYC).", "Our DFT code, HSE06 single point with band energies (14 atoms, 30 k-points, bands at 3 k-points): 43 s on 16 vCPUs (AMD EPYC).", "Our DFT code, r²SCAN single point with band energies (14 atoms, 135 k-points, bands at 4 k-points): 17 s on 4 vCPUs (AMD EPYC).", "Our DFT code, r²SCAN DFPT Γ-point phonons, permittivity and Born charges with their ground state (14 atoms, 48 k-points, further k-points of its own for the field's response): 21 s on 16 vCPUs (AMD EPYC).", "pydefect, finite-size charge corrections, 51 runs: 2 to 4 s each on 4 vCPUs, summing to 2.2 min.", "Its runs, timed or not, include those on the perfect crystal, and the semilocal search for the defect's structures."]}}